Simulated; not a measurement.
{"formula": "Sc4CoPdCu2", "space_group": "R-3m", "property": "magnetocrystalline anisotropy and orbital moments", "method": {"name": "r²SCAN with spin–orbit coupling, in the projected form, by second variation, summed by tetrahedra", "program": "dft", "known_error": "On 20 ferromagnetic metals in our tests, given their measured structures and orders, it had the measured easy direction for 16 and the anisotropy constant within a factor of two for 10, but another order can reverse its sign. r²SCAN has no unique form for spins that can tilt. On 60 random magnets with small cells, in the DFT code but with smearing, older PAW data and coarser k-meshes, the spin–orbit part in its multicollinear form, which we trust less, differed from the projected form's by a median of 21%, and had the other sign for 6. In the projected form, second variation came within 10% of self-consistent runs for 56 of the 58 of those that had both."}, "notes": ["The anisotropy is for 0 K, and includes the dipolar energy. We haven't tested the orbital moments against measurements.", "An element's sites are numbered as they come in the structure.", "The remaining notes are on the crystal's structure and ground state.", "r²SCAN puts the magnetic metals Cr, Fe and Co too low in energy beside many of their compounds, so one that has been made can seem unstable, most of all where that element is among its competing phases.", "r²SCAN can give a metal moments that are too large, or that the real one lacks, and can choose the wrong order."], "values": {"anisotropy_constant_MJ_per_m3": 0.035, "anisotropy_energy_meV_per_magnetic_atom": 0.029, "easy_axis": "c", "direction_is_clear_of_the_k_point_error": true, "orbital_moments_μB": {"spins along c": {"Sc1": 0.0, "Sc2": -0.005, "Co": 0.051}, "spins along a": {"Sc1": -0.003, "Sc2": -0.002, "Co": 0.052}}}, "structure": {"cell": {"a": 4.57, "c": 22.407}, "sites": [["Sc", "6c", 0, 0, 0.122], ["Sc", "6c", 0, 0, 0.3724], ["Co", "3a", 0, 0, 0], ["Pd", "3b", 0, 0, 0.5], ["Cu", "6c", 0, 0, 0.2521]], "relaxed_in": "r²SCAN", "starting_structure": "a calculated one from the Alexandria database"}, "ground_state": {"method": "r²SCAN", "program": "dft", "energy_above_hull_meV_per_atom": 27, "magnetic_order": "antiferromagnetic"}, "notes_on_the_results": {"notes": ["In the calculated order, spins are parallel out to 4.57 Å, and opposed in half of the Co–Co pairs at 7.92 Å and in half at 9.14 Å. The real crystal's pattern can be another.", "Spin–orbit coupling is added to the collinear state by second variation. In r²SCAN the spin moments within atomic spheres are Sc1 ±0.08, Sc2 ±0.15, Co ±1.40 μB.", "The easy axis is c. Spins at right angles to it, along a, cost 0.0294 meV per magnetic atom more, so K = 0.0349 MJ/m³, to within about 0.0070 from the k-points and how they are summed.", "In meV per magnetic atom, the energy along a less that along c is made of +0.0299 from spin–orbit coupling in second variation with smearing, +0.0011 from removing the smearing and −0.0016 from the dipolar fields between the atoms (without a sample's shape). Half the change in each element's spin–orbit energy is Sc −0.0005, Co −0.0008, Pd +0.0293, Cu +0.0015. That splits what two elements cause together equally between them, and would add up to the first part if second order were exact.", "Orbital moments are means over a site's atoms, projected on orthogonalised (Löwdin) atomic orbitals, in second variation, and positive where parallel to the atom's spin.", "The dipolar part is summed over the spin density of the run without spin–orbit coupling. It leaves out each atom's field on itself, taking an atom to be all the points that lie nearest to it. With touching spheres as the atoms, it would be −0.0020 meV per magnetic atom, in place of −0.0016.", "In its projected form, r²SCAN sees the spin density only along the direction that is being tested, so a tilt of the spins away from that direction has no exchange field.", "The finest k-mesh has 1,024 points. The directions' energies are summed on it by tetrahedra, which have no smearing but converge more slowly with the k-mesh. The density, the spin and orbital moments and the elements' shares have a Gaussian smearing of 0.1 eV. The PAW data and the cutoff, of 561 eV, are the defaults of the DFT code."]}, "run_times": {"this_property": ["r²SCAN single point (16 atoms, 128 k-points, spin-polarised): 35 s on 4 vCPUs (Intel Xeon).", "NumPy and SciPy, dipolar sum over the spin density: 10 s on 4 vCPUs (Intel Xeon).", "r²SCAN single point with force-theorem magnetic anisotropy, continued from the converged state, 2 runs (16 atoms, 128 k-points, spin-polarised): 66 s and 3.3 min (1,024-point k-mesh for the non-self-consistent bands) on 4 vCPUs (Intel Xeon).", "Together these used 21 vCPU-minutes."]}}